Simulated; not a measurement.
{"formula": "AgAu5Sn6", "space_group": "C2/m", "property": "relaxed structure and formation energy", "method": {"name": "r²SCAN", "program": "dft", "known_error": "On alloys and other crystals with few anions or none in our tests, it missed measured formation enthalpies by 0.05 eV per atom and volumes by 1.5% on average. Its competing phases and elements may have used any of our builds. Put on one zero, their energies agreed within 0.13 meV per atom in nine of ten, but about one magnetic run in fifty ended in another state."}, "notes": ["A learned potential took the relaxation's first steps, and DFT finished it. No distortion of lower symmetry was looked for, except any that an order of spins or orbitals brings, so the crystal may be unstable against one.", "The values with spin–orbit coupling rest on a further run, with no atom moved. All the others leave it out.", "The hull is built from a list of measured and predicted phases of these elements, in the same method. Most of those were relaxed by a learned potential and then loosely by DFT, which in a few left the potential's cell as it was.", "In our tests the cohesive energies of 22 transition metals missed by 0.4 eV per atom on average, and a compound carries its elements' errors in proportion.", "The states at the Fermi level are averaged over about 0.1 eV.", "A label such as Au1 counts that element's sites, in the structure's order.", "The formation energy is relative to fcc Ag, fcc Au and grey Sn.", "Our list of phases has no other structure of this formula, so none was compared.", "r²SCAN puts grey tin, the reference for Sn, about 0.1 eV per atom too far below white tin, the metal (against the real difference in Mehl et al., arXiv:2010.07168). So a metal's formation energy can be about 0.1 eV too high for each Sn atom, as our fit to measured intermetallics also finds, with a wide scatter. That changes its energy above the hull only where elemental Sn is a competing phase."], "structure": {"cell": {"a": 7.968, "b": 11.078, "c": 6.378, "beta": 105.56}, "sites": [["Ag", "2a", 0, 0, 0], ["Au", "2d", 0, 0.5, 0.5], ["Au", "4g", 0, 0.3178, 0], ["Au", "4h", 0, 0.1462, 0.5], ["Sn", "4i", 0.271, 0, 0.7706], ["Sn", "8j", 0.2364, 0.3268, 0.732]], "relaxed_in": "r²SCAN", "before_relaxation": {"source": "a calculated one from the Alexandria database", "space_group": "C2/m", "cell": {"a": 8.236, "b": 11.147, "c": 6.236, "beta": 105.11}, "sites": [["Ag", "2a", 0, 0, 0], ["Au", "2d", 0, 0.5, 0.5], ["Au", "4g", 0, 0.3142, 0], ["Au", "4h", 0, 0.1434, 0.5], ["Sn", "4i", 0.2723, 0, 0.7757], ["Sn", "8j", 0.2356, 0.3274, 0.7312]]}}, "values": {"formation_energy_eV_per_atom": -0.033, "energy_above_hull_meV_per_atom": 81, "cohesive_energy_eV_per_atom": 3.33, "band_gap_eV": 0.0, "states_at_fermi_level_per_eV_per_atom": 0.38, "unenhanced_sommerfeld_coefficient_mJ_per_K2_per_mol_of_atoms": 0.89, "density_g_per_cm3": 11.05, "volume_Å3_per_atom": 22.6, "magnetic_order": "none", "formation_energy_with_spin_orbit_eV_per_atom": -0.031, "band_gap_with_spin_orbit_eV": 0.0, "states_at_fermi_level_with_spin_orbit_per_eV_per_atom": 0.38, "dimensions_of_bonding": 3, "is_polar": false, "nearest_neighbours_Å": {"Au–Sn": 2.82, "Ag–Sn": 2.92}, "neighbours": {"Ag": "6 Sn (2 at 2.92 and 4 at 3.02 Å) and 6 Au (2 at 3.52 and 4 at 3.58 Å) [distorted cuboctahedron]", "Au1": "6 Sn (4 at 2.82 and 2 at 2.83 Å) [octahedron, angles 83 to 97°]", "Au2": "6 Sn (2 at 2.82, 2 at 2.85 and 2 at 2.86 Å) and 1 Ag at 3.52 Å", "Au3": "6 Sn (4 at 2.87 and 2 at 2.89 Å), 1 Au at 3.24 Å and 2 Ag at 3.58 Å", "Sn1": "5 Au (1 at 2.83, 2 at 2.85 and 2 at 2.87 Å) and 1 Ag at 2.92 Å", "Sn2": "5 Au at 2.82 to 2.89 Å, 1 Ag at 3.02 Å and 1 Sn at 3.47 Å"}, "lowest_mixture_of_other_formulas": [{"formula": "Au2Sn3", "space_group": "Pnma", "share_of_atoms": 0.556, "formation_energy_eV_per_atom": -0.115, "structure_is_from": "our own calculations"}, {"formula": "AuSn", "space_group": "P6_3/mmc", "share_of_atoms": 0.333, "formation_energy_eV_per_atom": -0.13, "structure_is_from": "the Materials Project"}, {"formula": "Ag3Au", "space_group": "Pm-3m", "share_of_atoms": 0.111, "formation_energy_eV_per_atom": -0.059, "structure_is_from": "the Materials Project"}], "energy_above_that_mixture_meV_per_atom": 81}, "notes_on_the_results": {"notes": ["No lower state came from starting with parallel spins."]}, "run_times": {"relaxation_and_ground_state": ["The learned potential PET-MAD, first guess at the structure, which DFT may not use (12 atoms): 10 s on 4 vCPUs (AMD EPYC).", "r²SCAN single point, 2 runs (12 atoms): 11 s (36 k-points, spin-polarised) and 19 s (135 k-points, light settings) on 4 vCPUs (AMD EPYC).", "r²SCAN single point, 3 runs (12 atoms): from 11 s (135 k-points, spin-polarised, light settings) to 25 s (392 k-points) on 16 vCPUs (Intel Xeon), summing to 49 s.", "r²SCAN relaxation, 2 runs (12 atoms): 32 s (392 k-points, 5 steps) and 45 s (150 k-points, 10 steps) on 16 vCPUs (Intel Xeon).", "r²SCAN single point with band energies (12 atoms, 160 k-points, bands at 243 k-points): 17 s on 16 vCPUs (Intel Xeon).", "r²SCAN single point with density of states (12 atoms, 80 k-points, 640-point k-mesh for the density of states): 17 s on 16 vCPUs (Intel Xeon).", "r²SCAN+SOC single point with density of states (12 atoms, 80 k-points, 640-point k-mesh for the density of states): 45 s on 16 vCPUs (AMD EPYC).", "Together these used 57 vCPU-minutes."]}}